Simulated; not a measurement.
{"formula": "Sc3Np(BO3)4", "space_group": "R3", "property": "electric field gradients and quadrupole couplings", "method": {"name": "r²SCAN+U (U = 1 eV on Np)", "program": "dft", "known_error": "In our tests on 74 crystals, none a known magnet or with a U, 83 quadrupole couplings lay typically 10% from the measured ones, but small ones can be far off, and in four salts with nearly degenerate d orbitals Fe's Mössbauer splittings were mostly 1.6 to 3 times too large."}, "notes": ["The gradients are for atoms at rest. Vzz is the tensor's principal value of largest size. A coupling is the size of eQVzz/h, for the isotope's tabulated quadrupole moment Q (Stone, IAEA, INDC(NDS)-0833, 2021). A site's number counts its element's sites in the structure's order.", "Spin–orbit coupling is left out, which can move the gradients at and beside Np. In our tests it moved some heavy elements' by next to nothing, and Bi's in Bi₂Se₃ by over half.", "The gradients are those of the magnetic state, whose order, uneven filling of the orbitals or slight distortion can give a site a gradient or an asymmetry that the structure's symmetry forbids. Where it makes a site's atoms differ, the largest is given. An NQR line leaves out the hyperfine field of that order, which would split it.", "The remaining notes are on the crystal's structure and ground state.", "The ground state's moments on neptunium are the spins alone, without the orbital moments that spin–orbit coupling brings. The real moments on neptunium, and their order, may be quite different, or they may vanish.", "With spin–orbit coupling a gap in r²SCAN+U is usually too narrow, so it needn't be nearer the real one than the gap without.", "r²SCAN+U can choose the wrong magnetic order, or give one to a crystal that really has none."], "caution": "Some of these results are doubtful; see the notes after them.", "values": {"sites": {"Sc": {"Vzz_1e21_V_per_m2": -1.72, "asymmetry": 0.16, "isotope": "45Sc", "quadrupole_coupling_size_MHz": 9.16, "highest_NQR_line_MHz": 1.96}, "Np": {"Vzz_1e21_V_per_m2": null}, "B1": {"Vzz_1e21_V_per_m2": 2.81, "asymmetry": 0.0, "Vzz_axis": "along c", "isotope": "11B", "quadrupole_coupling_size_MHz": 2.75, "highest_NQR_line_MHz": 1.38}, "B2": {"Vzz_1e21_V_per_m2": 2.75, "asymmetry": 0.07, "Vzz_axis": "at 89° to its shortest bond (to O)", "isotope": "11B", "quadrupole_coupling_size_MHz": 2.7, "highest_NQR_line_MHz": 1.35}, "O1": {"Vzz_1e21_V_per_m2": -5.07, "asymmetry": 0.98, "isotope": "17O", "quadrupole_coupling_size_MHz": 3.14, "highest_NQR_line_MHz": 0.833}, "O2": {"Vzz_1e21_V_per_m2": -5.79, "asymmetry": 0.83, "isotope": "17O", "quadrupole_coupling_size_MHz": 3.58, "highest_NQR_line_MHz": 0.974}, "O3": {"Vzz_1e21_V_per_m2": -5.36, "asymmetry": 0.92, "isotope": "17O", "quadrupole_coupling_size_MHz": 3.32, "highest_NQR_line_MHz": 0.889}, "O4": {"Vzz_1e21_V_per_m2": -6.31, "asymmetry": 0.81, "isotope": "17O", "quadrupole_coupling_size_MHz": 3.91, "highest_NQR_line_MHz": 1.07}}}, "structure": {"cell": {"a": 9.814, "c": 7.932}, "sites": [["Sc", "9b", 0.008, 0.5518, 0], ["Np", "3a", 0, 0, 0.9769], ["B", "3a", 0, 0, 0.5033], ["B", "9b", 0.1191, 0.3374, 0.8334], ["O", "9b", 0.0112, 0.5958, 0.5076], ["O", "9b", 0.0162, 0.1993, 0.1794], ["O", "9b", 0.1319, 0.4423, 0.4839], ["O", "9b", 0.1437, 0.1369, 0.5039]], "relaxed_in": "r²SCAN+U (U = 1 eV on Np)", "starting_structure": "a calculated one from the Alexandria database"}, "ground_state": {"method": "r²SCAN+U", "program": "dft", "energy_above_hull_meV_per_atom": 0, "magnetic_order": "ferromagnetic", "kind_of_order_is_decided_in_this_method": false}, "notes_on_the_results": {"notes": ["In 10²¹ V/m², Vzz comes out as −12.2 (asymmetry 0.00) at Np. That isn't given as a value, since the f shell may be partly filled, and this calculation can't be relied on for which of its orbitals are filled.", "By Löwdin's projections, B1's p orbital along the axis of Vzz holds 0.51 electrons, and the two across it 0.64 each on average; B2's p orbital along the axis of Vzz holds 0.51 electrons, and the two across it 0.64 each on average. These counts move charge from anions to cations, so they compare only between sites with like neighbours, and to about 0.03 electron. In our tests an imbalance of under 0.2 electron followed the gradient poorly.", "Where the asymmetry is near 1, Vzz's sign and axis say little.", "The remaining notes are on the crystal's structure and ground state.", "The crystal's relaxation began in space group R32 with 20 atoms in the primitive cell, and didn't keep that symmetry.", "The magnetic order is undecided, since the lowest states are too close to rank with confidence.", "The gap depends on the order: in r²SCAN+U and on the same k-points, another state, with opposed spins and no net moment, has a gap that is 0.12 eV wider.", "The electrons with a U may settle in several states, and this is the lowest that a search found in this cell. An order of f orbitals can distort a crystal far more here than it really does."]}, "run_times": {"this_property": ["r²SCAN+U single point with electric field gradients (20 atoms, 6×6×6 k-mesh, spin-polarised): 38 s on 16 vCPUs (Intel Xeon).", "r²SCAN+U single point (20 atoms, 6×6×6 k-mesh, spin-polarised): 57 s on 16 vCPUs (Intel Xeon).", "Together these used 25 vCPU-minutes."]}}